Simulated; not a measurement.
{"formula": "Zr5Ga2Sn", "space_group": "I4/mcm", "property": "Bader charges", "method": {"name": "r²SCAN, with Bader's analysis of the density", "program": "our DFT code", "known_error": "In our tests on over 100 crystals, our DFT code's and VASP's mean charges of an element differed by 0.01 e in the median, and by about 0.3 e at most, in perchlorates, where our DFT code's match a calculation with all the electrons."}, "notes": ["A Bader charge is not an oxidation state: in a salt it's usually smaller, and in an alloy it also counts how the atoms share the space.", "Our own script averages the atoms' charges, and gives any maximum of the density on a bond between two like atoms of a non-metal or metalloid to those atoms.", "Electrons between the atoms, as in an electride, count as an atom's unless the density has a maximum there.", "The values leave out spin–orbit coupling.", "The remaining notes are on the crystal's structure and ground state.", "r²SCAN can give a metal moments that are too large, or that the real one lacks, and can choose the wrong order."], "structure": {"cell": {"a": 7.28, "c": 12.849}, "sites": [["Zr", "4c", 0, 0, 0], ["Zr", "16l", 0.166, 0.666, 0.1458], ["Ga", "8h", 0.3696, 0.8696, 0], ["Sn", "4a", 0, 0, 0.25]], "relaxed_in": "r²SCAN", "starting_structure": "a calculated one from the Alexandria database"}, "values": {"mean_charges_e": {"Zr": 1.06, "Ga": -1.66, "Sn": -1.96}, "mean_basin_volumes_Å3": {"Zr": 18.4, "Ga": 23.4, "Sn": 31.7}}, "ground_state": {"method": "r²SCAN", "program": "our DFT code", "energy_above_hull_meV_per_atom": 19, "magnetic_order": "ferromagnetic"}, "run_times": {"this_property": ["Our DFT code, r²SCAN single point with Bader charges (16 atoms, 245 k-points, spin-polarised): 36 s on 16 vCPUs (AMD EPYC)."]}}